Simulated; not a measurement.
{"formula": "Ca3Au4Si2", "space_group": "C2/m", "property": "optical response and colour of a metal", "method": {"name": "r²SCAN", "program": "dft", "known_error": "In our tests on 21 metals, its reflectance near 633 nm missed the measured one by 4 percentage points in the median, but by 19 to 28 in copper, TiN and AuAl₂, and in an earlier test by 38 in VN."}, "notes": ["The spectrum is that of independent particles, without local fields or spin–orbit coupling. The free electrons' damping isn't calculated, but taken as 0.1 eV. The transitions between bands are smeared by 0.1 eV, and their lifetimes, which would smooth peaks and dips, are left out.", "A reflectance is a flat surface's at normal incidence, and the colour is that of its mirror reflection in daylight. They and ε are means over polarisations. The film is free-standing and has that mean ε, and the sunlight is AM1.5G. The sphere is far smaller than the wavelength, and a value for a range is a mean over photon energy.", "r²SCAN puts the filled d bands of Au too high, so any transitions from them begin too low, in a true metal by some tenths of an eV.", "The lowest plasmon is taken as the first energy at which ε₁ rises through zero with an ε₂ under 2, or under 5 if that zero is sharp. The strongest peak of energy loss can lie far higher. Over 8 eV ε₁ often grazes zero, so the plasmon can be many eV wide, and another zero could have counted. Its energy hasn't been tested against measurement."], "structure": {"cell": {"a": 11.042, "b": 4.365, "c": 8.614, "beta": 105.92}, "sites": [["Ca", "2a", 0, 0, 0], ["Ca", "4i", 0.3329, 0, 0.3341], ["Au", "4i", 0.0585, 0, 0.3763], ["Au", "4i", 0.2904, 0, 0.9276], ["Si", "4i", 0.3992, 0, 0.7174]], "relaxed_in": "r²SCAN", "starting_structure": "a calculated one from the Alexandria database"}, "values": {"unscreened_plasma_energy_of_free_electrons_eV": 3.83, "least_unscreened_plasma_energy_over_polarisations_eV": 2.19, "polarisation_of_plasmon_and_onset": "in the direction in which the crystal conducts best", "lowest_plasmon_eV": 11.92, "interband_onset_eV": null, "reflectance_percent": {"450 nm": 55, "550 nm": 60, "633 nm": 60, "650 nm": 60}, "permittivity_at_633_nm": {"ε1": -6.3, "ε2": 14}, "interband_ε2": {"0.5 eV": 62, "0.75 eV": 45, "1 eV": 41, "1.25 eV": 28, "1.5 eV": 18, "2 eV": 13, "3 eV": 4.8, "5 eV": 6.2}, "plasmonic_quality_−ε1/ε2_at_633_nm": 0.46, "colour_CIELAB": {"L*": 82, "a*": -1, "b*": 5, "C*": 5}, "sunlight_absorbed_by_an_opaque_piece_percent": 38, "daylight_through_a_10_nm_film_percent": 33, "width_of_hyperbolic_range_eV": 0.0, "absorption_of_a_small_sphere_in_water_um2_per_um3": {"400 to 700 nm": 29, "700 to 1350 nm": 5.1}, "mean_interband_ε2_from_800_to_2500_nm": 37}, "ground_state": {"method": "r²SCAN", "program": "dft", "energy_above_hull_meV_per_atom": 37, "magnetic_order": "none"}, "notes_on_the_results": {"notes": ["The free electrons' plasma energy is 3.83 eV (5.0 along b, 3.8 at 14° from c and 2.2 at 30° from a). The plasmon is given for light polarised in the direction in which the crystal conducts best. That polarisation's ε₁ first rises through zero at 3.68 eV, but with an ε₂ of 4.6 that is too damped to count as a plasmon. With such a loss a zero counts only if its width is under a fifth of its energy, and this one's width is 1.17 eV. The lowest zero that is sharp, or has little loss, is the plasmon at 11.92 eV.", "Up to 8 eV, the mean ε₂ of the transitions between bands has a local peak of 6.7 at 5.5 eV. For light polarised in the direction in which the crystal conducts best, the ε₂ of the transitions between bands is already over 1 at 0.3 eV, the lowest energy that is looked at, so no onset is given. A clear window, in which it stays under 1 just above the plasmon, is looked for only where the plasmon lies under 5 eV.", "At 633 nm, by axis, ε is −12 + 11i at 34° from c, −4.7 + 13i at 50° from a and −2.0 + 17i along b. Depending on the polarisation, the reflectance runs from 53 to 71%, a contrast of 18 points.", "Between 0.5 and 5 eV, a small sphere of it in water absorbs with its most prominent peak at 3.27 eV, where its cross-section for each volume is 65 μm² per μm³ and ε is −2.5 + 4.0i for the polarisation that absorbs most. The sphere's plasmon needs ε₁ near −3.5 and a small ε₂.", "From 5.30 eV to 7.58 eV, ε₁ is negative for one polarisation and positive for another, and that is the widest of several such stretches. But to count as hyperbolic it has to be larger in size than ε₂ in both, and no such range is 0.05 eV wide. Within that stretch it comes nearest at 5.63 eV, where ε is −1.2 + 6.7i along b and 1.2 + 6.4i at 34° from a."]}, "run_times": {"this_property": ["r²SCAN single point with independent-particle optics (9 atoms, 300 k-points, 131 bands, k·p interpolation between the k-points): 2.8 min on 4 vCPUs (AMD EPYC)."]}}